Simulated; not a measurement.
{"formula": "La3Cu2Si3", "space_group": "Cmcm", "property": "relaxed structure and formation energy", "method": {"name": "r²SCAN", "program": "dft", "known_error": "On alloys and other crystals with few anions or none in our tests, it missed measured formation enthalpies by 0.05 eV per atom and volumes by 1.5% on average. Its competing phases and elements may have used any of our builds. Put on one zero, their energies agreed within 0.13 meV per atom in nine of ten, but about one magnetic run in fifty ended in another state."}, "notes": ["A learned potential took the relaxation's first steps, and DFT finished it. No distortion of lower symmetry was looked for, except any that an order of spins or orbitals brings, so the crystal may be unstable against one.", "The hull is built from a list of measured and predicted phases of these elements, in the same method. Most of those were relaxed by a learned potential and then loosely by DFT, which in a few left the potential's cell as it was.", "In our tests the cohesive energies of 22 transition metals missed by 0.4 eV per atom on average, and a compound carries its elements' errors in proportion.", "The states at the Fermi level are averaged over about 0.1 eV.", "A label such as La1 counts that element's sites, in the structure's order.", "The formation energy is relative to double hcp La, fcc Cu and diamond Si.", "Our list of phases has no other structure of this formula, so none was compared."], "structure": {"cell": {"a": 4.22, "b": 11.069, "c": 15.458}, "sites": [["La", "4c", 0, 0.0613, 0.25], ["La", "8f", 0, 0.3534, 0.0952], ["Cu", "8f", 0, 0.3581, 0.6156], ["Si", "4c", 0, 0.7719, 0.25], ["Si", "8f", 0, 0.0766, 0.0539]], "relaxed_in": "r²SCAN", "before_relaxation": {"source": "a calculated one from the Alexandria database", "space_group": "Cmcm", "cell": {"a": 4.233, "b": 11.026, "c": 15.447}, "sites": [["La", "4c", 0, 0.0656, 0.25], ["La", "8f", 0, 0.3557, 0.0954], ["Cu", "8f", 0, 0.3546, 0.615], ["Si", "4c", 0, 0.7773, 0.25], ["Si", "8f", 0, 0.0773, 0.0536]]}}, "values": {"formation_energy_eV_per_atom": -0.662, "energy_above_hull_meV_per_atom": 47, "cohesive_energy_eV_per_atom": 4.86, "band_gap_eV": 0.0, "states_at_fermi_level_per_eV_per_atom": 0.78, "unenhanced_sommerfeld_coefficient_mJ_per_K2_per_mol_of_atoms": 1.84, "density_g_per_cm3": 5.78, "volume_Å3_per_atom": 22.56, "magnetic_order": "none", "dimensions_of_bonding": 3, "is_polar": false, "nearest_neighbours_Å": {"Si–Si": 2.38, "Cu–Si": 2.43, "La–Si": 3.04}, "neighbours": {"La1": "5 Si (2 at 3.04, 2 at 3.14 and 1 at 3.20 Å), 4 Cu at 3.09 Å and 6 La (4 at 3.93 and 2 at 4.02 Å)", "La2": "7 Si at 3.13 to 3.32 Å, 4 Cu (2 at 3.17, 1 at 3.21 and 1 at 3.26 Å) and 3 La (2 at 3.93 and 1 at 4.02 Å)", "Cu": "3 Si (2 at 2.43 and 1 at 2.53 Å) and 6 La at 3.09 to 3.26 Å", "Si1": "2 Cu at 2.53 Å (111° apart) and 7 La (2 at 3.14, 1 at 3.20 and 4 at 3.32 Å)", "Si2": "1 Si at 2.38 Å, 2 Cu at 2.43 Å and 6 La at 3.04 to 3.31 Å"}, "lowest_mixture_of_other_formulas": [{"formula": "LaCuSi", "space_group": "P6_3/mmc", "share_of_atoms": 0.6, "formation_energy_eV_per_atom": -0.669, "structure_is_from": "the Materials Project"}, {"formula": "La3Cu2Si4", "space_group": "C2/m", "share_of_atoms": 0.225, "formation_energy_eV_per_atom": -0.773, "structure_is_from": "Alexandria"}, {"formula": "La4Si3", "space_group": "I-43d", "share_of_atoms": 0.175, "formation_energy_eV_per_atom": -0.762, "structure_is_by_analogy": true}], "energy_above_that_mixture_meV_per_atom": 47}, "notes_on_the_results": {"notes": ["The relaxed crystal is itself among the listed phases, one from Alexandria.", "No lower state came from starting with parallel or opposed spins. The first, coarse run had moments, which died in the relaxation."]}, "run_times": {"relaxation_and_ground_state": ["The learned potential PET-MAD, first guess at the structure, which DFT may not use (16 atoms): 10 s on 4 vCPUs (Intel Xeon).", "r²SCAN single point, 2 runs (16 atoms): 19 s (120 k-points, light settings) and 38 s (24 k-points, spin-polarised) on 4 vCPUs (AMD EPYC).", "r²SCAN single point, 11 runs: from 9 s (16 atoms, 180 k-points, light settings) to 73 s (32 atoms, 90 k-points, spin-polarised, light settings) on 16 vCPUs (AMD EPYC), summing to 5.0 min.", "r²SCAN relaxation, 2 runs (16 atoms, 120 k-points, spin-polarised, 6 steps): 56 to 57 s each on 16 vCPUs (AMD EPYC).", "r²SCAN single point with band energies (16 atoms, 180 k-points, bands at 130 k-points): 30 s on 16 vCPUs (AMD EPYC).", "Together these used 2.0 vCPU-hours."]}}